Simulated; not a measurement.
{"formula": "CoRh2Pt6", "space_group": "C2/m", "property": "relaxed structure and formation energy", "method": {"name": "r²SCAN", "program": "dft", "known_error": "On magnetic metals in our tests, it missed measured formation enthalpies by 0.08 eV per atom and volumes by 2% on average. Its competing phases and elements may have used any of our builds. Put on one zero, their energies agreed within 0.13 meV per atom in nine of ten, but about one magnetic run in fifty ended in another state."}, "notes": ["A learned potential took the relaxation's first steps, and DFT finished it. No distortion of lower symmetry was looked for, except any that an order of spins or orbitals brings, so the crystal may be unstable against one.", "The values with spin–orbit coupling rest on a further run, with no atom moved and the spins started along c. All the others leave it out.", "The hull is built from a list of measured and predicted phases of these elements, in the same method. Most of those were relaxed by a learned potential and then loosely by DFT, which in a few left the potential's cell as it was.", "In our tests the cohesive energies of 22 transition metals missed by 0.4 eV per atom on average, and a compound carries its elements' errors in proportion.", "The states at the Fermi level are averaged over about 0.1 eV.", "A label such as Pt1 counts that element's sites, in the structure's order.", "The formation energy is relative to ferromagnetic fcc Co (lower in r²SCAN than its usual form), fcc Rh and fcc Pt.", "r²SCAN puts the magnetic metals Cr, Fe and Co too low in energy beside many of their compounds, so one that has been made can seem unstable, most of all where that element is among its competing phases. In our tests, the formation energies of CoSb, Co₂P, Zr₂Co, HfCo₂, FeGe, FeSi and Cr₃Si lay about 0.1 to 0.2 eV per atom above measured ones, but those of Pt's alloys with Cr or Fe (CrPt₃, FePt, FePt₃ and Fe₃Pt) lay about as far below.", "The magnetic orders were compared without spin–orbit coupling, which is strong on Rh, and can change which is lowest.", "r²SCAN can give a metal moments that are too large, or that the real one lacks, and can choose the wrong order."], "values": {"formation_energy_eV_per_atom": -0.053, "energy_above_hull_meV_per_atom": 26, "cohesive_energy_eV_per_atom": 5.57, "band_gap_eV": 0.0, "states_at_fermi_level_per_eV_per_atom": 0.99, "unenhanced_sommerfeld_coefficient_mJ_per_K2_per_mol_of_atoms": 2.33, "density_g_per_cm3": 18.06, "volume_Å3_per_atom": 14.67, "magnetic_order": "antiferromagnetic", "kind_of_order_is_decided_in_this_method": true, "net_moment_μB_per_formula_unit": 0.0, "formation_energy_with_spin_orbit_eV_per_atom": -0.047, "band_gap_with_spin_orbit_eV": 0.0, "states_at_fermi_level_with_spin_orbit_per_eV_per_atom": 1.0, "dimensions_of_bonding": 3, "is_polar": false, "nearest_neighbours_Å": {"Rh–Pt": 2.66, "Co–Pt": 2.67}, "neighbours": {"Co": "6 Pt (4 at 2.67 and 2 at 2.68 Å), 4 Rh at 2.72 Å and 2 Co at 2.74 Å [cuboctahedron]", "Rh": "6 Pt at 2.66 to 2.76 Å, 2 Co at 2.72 Å and 4 Rh (2 at 2.74 and 2 at 2.80 Å) [cuboctahedron]", "Pt1": "1 Co at 2.68 Å, 2 Rh at 2.69 Å and 9 Pt at 2.72 to 2.90 Å [cuboctahedron]", "Pt2": "3 Rh (2 at 2.73 and 1 at 2.76 Å) and 9 Pt at 2.74 to 2.84 Å [cuboctahedron]", "Pt3": "1 Rh at 2.66 Å, 2 Co at 2.67 Å and 9 Pt at 2.72 to 2.92 Å [cuboctahedron]"}, "lowest_mixture_of_other_formulas": [{"formula": "Co2Pt7", "space_group": "Fmmm", "share_of_atoms": 0.444, "formation_energy_eV_per_atom": -0.123, "structure_is_by_analogy": true}, {"formula": "RhPt", "space_group": "I4_1/amd", "share_of_atoms": 0.444, "formation_energy_eV_per_atom": -0.029, "structure_is_from": "Alexandria"}, {"formula": "CoPt8", "space_group": "I4/mmm", "share_of_atoms": 0.111, "formation_energy_eV_per_atom": -0.078, "structure_is_from": "OQMD"}], "energy_above_that_mixture_meV_per_atom": 24}, "structure": {"cell": {"a": 14.293, "b": 2.744, "c": 8.257, "beta": 125.4}, "sites": [["Co", "2a", 0, 0, 0], ["Rh", "4i", 0.3349, 0, 0.6712], ["Pt", "4i", 0.0027, 0, 0.3273], ["Pt", "4i", 0.3317, 0, 0.3342], ["Pt", "4i", 0.3391, 0, 0.9973]], "relaxed_in": "r²SCAN", "before_relaxation": {"source": "a calculated one from the Alexandria database", "space_group": "C2/m", "cell": {"a": 14.385, "b": 2.757, "c": 8.31, "beta": 125.24}, "sites": [["Co", "2a", 0, 0, 0], ["Rh", "4i", 0.336, 0, 0.6726], ["Pt", "4i", 0.0019, 0, 0.3275], ["Pt", "4i", 0.3318, 0, 0.3346], ["Pt", "4i", 0.3387, 0, 0.9976]]}}, "notes_on_the_results": {"notes": ["The crystal lies 26 meV per atom above another structure of this formula, one built by analogy with a form of Fe₂CoPt₆, in space group Fmmm. That structure has a formation energy of −0.078 eV per atom and 14.6 Å³ per atom, and is listed with 9 atoms in its primitive cell. On its own mesh of k-points, that structure's gap is zero in r²SCAN."]}, "run_times": {"relaxation_and_ground_state": ["The learned potential PET-OMat, first guess at the structure, which DFT may not use (9 atoms): 12 s on 4 vCPUs (AMD EPYC).", "r²SCAN single point, 2 runs (9 atoms): 33 s (81 k-points, spin-polarised) and 37 s (375 k-points, light settings) on 4 vCPUs (Intel Xeon).", "r²SCAN single point, 18 runs (spin-polarised): from 12 s (18 atoms, 192 k-points, light settings) to 60 s (18 atoms, 200 k-points, light settings) on 16 vCPUs, summing to 9.7 min.", "r²SCAN relaxation, 3 runs (spin-polarised): from 38 s (9 atoms, 320 k-points, 5 steps) to 85 s (18 atoms, 324 k-points, 4 steps) on 16 vCPUs (Intel Xeon), summing to 2.9 min.", "r²SCAN single point with band energies (18 atoms, 324 k-points, bands at 214 k-points, spin-polarised): 1.8 min on 16 vCPUs (Intel Xeon).", "r²SCAN single point with density of states (18 atoms, 90 k-points, 720-point k-mesh for the density of states, spin-polarised): 68 s on 16 vCPUs (Intel Xeon).", "r²SCAN+SOC single point with density of states (18 atoms, 90 k-points, 720-point k-mesh for the density of states): 6.7 min on 16 vCPUs (Intel Xeon).", "Together these used 6.0 vCPU-hours."]}}